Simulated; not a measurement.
{"formula": "C16H24Cl2N2O4", "space_group": "P-1", "property": "band gap under pressure", "method": {"name": "r²SCAN+rVV10, from cells of slightly less and more volume with the shape and atoms relaxed, at 0 K", "program": "dft", "known_error": "In our tests of r²SCAN on nine mostly stiff crystals without moments, the gap's dE/d ln V was on average 1.0 eV from the measured one and its dE/dP 7 meV per GPa, though a soft crystal's error per GPa can be many times that."}, "notes": ["Its molecules, chains or layers are only weakly bound to one another, so the modulus, and any slope per GPa, is rough."], "caution": "Some of these results are doubtful; see the notes after them.", "values": {"gap_slope_with_pressure_meV_per_GPa": 10.2, "gap_slope_with_log_volume_eV": -0.17, "least_direct_gap_slope_with_log_volume_eV": -0.12, "hydrostatic_bulk_modulus_GPa": 16.8}, "structure": {"cell": {"a": 5.095, "b": 8.584, "c": 10.194, "alpha": 113.84, "beta": 94.91, "gamma": 95.25}, "sites": [["C", "2i", 0.0266, 0.2919, 0.0702], ["C", "2i", 0.0586, 0.1664, 0.625], ["C", "2i", 0.0822, 0.1848, 0.1555], ["C", "2i", 0.1688, 0.8718, 0.4987], ["C", "2i", 0.2112, 0.0365, 0.6147], ["C", "2i", 0.2132, 0.2994, 0.3096], ["C", "2i", 0.2737, 0.4079, 0.075], ["C", "2i", 0.4658, 0.403, 0.3045], ["H", "2i", 0.0472, 0.7895, 0.0435], ["H", "2i", 0.0781, 0.3869, 0.3691], ["H", "2i", 0.1013, 0.8909, 0.8432], ["H", "2i", 0.1249, 0.6272, 0.8838], ["H", "2i", 0.2165, 0.0931, 0.1015], ["H", "2i", 0.2277, 0.4969, 0.0275], ["H", "2i", 0.2649, 0.2226, 0.3685], ["H", "2i", 0.274, 0.595, 0.2852], ["H", "2i", 0.3973, 0.6822, 0.7544], ["H", "2i", 0.4202, 0.3315, 0.0166], ["H", "2i", 0.4301, 0.5105, 0.5897], ["H", "2i", 0.4255, 0.4122, 0.77], ["O", "2i", 0.0898, 0.3147, 0.7262], ["O", "2i", 0.2991, 0.7534, 0.4885], ["N", "2i", 0.4002, 0.5118, 0.2266], ["Cl", "2i", 0.473, 0.078, 0.7519]], "relaxed_in": "r²SCAN+rVV10", "starting_structure": "a measured one from the Crystallography Open Database"}, "ground_state": {"method": "r²SCAN+rVV10", "program": "dft", "energy_above_hull_meV_per_atom": 199, "band_gap_eV": 1.83, "magnetic_order": "none"}, "notes_on_the_results": {"notes": ["With 2% less and more volume (steps of 0.02 in ln V), and the shape and atoms relaxed, the pressure changes by +0.37 and −0.31 GPa, which is a bulk modulus of 16.8 GPa. Each 1% of volume changes a by 0.36%, b by 0.26% and c by 0.52%, and the angles too.", "The r²SCAN+rVV10 gap changes by +4 meV when squeezed and by −3 meV when stretched, so dE/d ln V is −0.17 eV and dE/dP is 10.2 meV per GPa.", "The least direct gap changes by +3 meV when squeezed and by −2 meV when stretched, so its dE/d ln V is −0.12 eV and its dE/dP is 7.3 meV per GPa.", "A slope of under 1 eV in the volume is within the method's error, so even its sign is unsure.", "The remaining notes are on the crystal's structure and ground state.", "In our tests on crystals of molecules, so narrow a gap in r²SCAN+rVV10 was typically 25 to 40% narrower than HSE06's, which may itself be too narrow."]}, "run_times": {"this_property": ["r²SCAN+rVV10 relaxation in a fixed cell, 11 runs (48 atoms, 112 k-points): from 11 s (1 step) to 1.9 min (7 steps) on 16 vCPUs, summing to 9.7 min.", "r²SCAN+rVV10 single point with band energies, 3 runs (48 atoms, bands at 78 k-points): from 9 s (30 k-points) to 19 s (24 k-points) on 16 vCPUs, summing to 38 s.", "Together these used 2.7 vCPU-hours."]}}